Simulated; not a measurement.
{"formula": "Ca3LaP3", "space_group": "P2_13", "property": "electric field gradients and quadrupole couplings", "method": {"name": "r²SCAN", "program": "dft", "known_error": "In our tests on 74 crystals, 83 quadrupole couplings of various elements lay typically 10% from the measured ones, and within 25% four times in five, though small ones can be far off."}, "notes": ["The gradients are for atoms at rest. Vzz is the tensor's principal value of largest size. A coupling is the size of eQVzz/h, for the isotope's tabulated quadrupole moment Q (Stone, IAEA, INDC(NDS)-0833, 2021). A site's number counts its element's sites in the structure's order.", "The remaining notes are on the crystal's structure and ground state.", "The gap in r²SCAN is typically 20 to 30% too narrow, by our tests."], "structure": {"cell": {"a": 8.844}, "sites": [["Ca", "4a", 0.0648, 0.0648, 0.0648], ["Ca", "4a", 0.5688, 0.5688, 0.5688], ["Ca", "4a", 0.8123, 0.8123, 0.8123], ["La", "4a", 0.3151, 0.3151, 0.3151], ["P", "12b", 0.0002, 0.2501, 0.3761]], "relaxed_in": "r²SCAN", "starting_structure": "a calculated one from the Alexandria database"}, "values": {"sites": {"Ca1": {"Vzz_1e21_V_per_m2": -0.63, "asymmetry": 0.0, "isotope": "43Ca", "quadrupole_coupling_size_MHz": 0.619, "highest_NQR_line_MHz": 0.133}, "Ca2": {"Vzz_1e21_V_per_m2": -0.66, "asymmetry": 0.0, "isotope": "43Ca", "quadrupole_coupling_size_MHz": 0.648, "highest_NQR_line_MHz": 0.139}, "Ca3": {"Vzz_1e21_V_per_m2": -0.5, "asymmetry": 0.0, "isotope": "43Ca", "quadrupole_coupling_size_MHz": 0.498, "highest_NQR_line_MHz": 0.107}, "La": {"Vzz_1e21_V_per_m2": -5.17, "asymmetry": 0.0, "Vzz_axis": "along ⟨111⟩", "isotope": "139La", "quadrupole_coupling_size_MHz": 25.7, "highest_NQR_line_MHz": 5.52}, "P": {"Vzz_1e21_V_per_m2": 2.71, "asymmetry": 0.77}}}, "ground_state": {"method": "r²SCAN", "program": "dft", "energy_above_hull_meV_per_atom": 0, "magnetic_order": "none"}, "notes_on_the_results": {"notes": ["Among the atoms of La, Vzz lies along 4 different directions."]}, "run_times": {"this_property": ["r²SCAN single point with electric field gradients (28 atoms, 54 k-points): 37 s on 4 vCPUs (AMD EPYC)."]}}